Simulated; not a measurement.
{"step": "SiClI3* → SiI3* + Cl*", "face": "hexagonal MoSi₂(10-11)", "about": "Part of a network of reactions for the thermal atomic layer deposition of MoSi2 on itself. The slab was cut from the crystal at rev-vdW-DF2's lattice (a = 4.612, c = 6.600 Å), and is 6.8 Å thick, with its lowest 45% of atoms held and Si outermost. In rev-vdW-DF2 it had the lowest surface energy, by only 0.7%, of 24 endings of 6 low-index faces that aren't polar, each in its smallest cell, at chemical potentials midway between those of the film's equilibria with its two neighbouring solids. In rev-vdW-DF2's tests of this slab with Cl, CO and an adatom, a finer k-mesh than the energies' moved an energy of adsorption by up to 0.02 eV (1.5%), a wider cell (where the site was the same) by 0.02 eV (1.3%), and more held layers by 0.03 eV (2.0%), where the percentages are of those energies' mean size. The solid MoSi2 of a cycle's reactions is the usual form, against which this one's static energy is +0.028 eV an atom in rev-vdW-DF2. The film is taken to be this form of the crystal, though it may grow in another, or be amorphous.", "method": "Plane-wave PAW DFT in our DFT code. rev-vdW-DF2 made the structures and vibrations, from starts that learned potentials proposed, and r²SCAN+rVV10, optB88-vdW and RPBE are single points on those structures. optB88-vdW is close kin to rev-vdW-DF2, so their agreement shows little, and RPBE has no dispersion, so it binds large fragments too weakly. A star marks what is adsorbed. Each fragment is alone in its cell on a clean face, where a film that grows is crowded and rough. Energies are electronic, with no zero-point energy unless they say so. The slab is Mo18Si42, with its lowest 27 atoms held, in a cell of 1.07 nm² by 25 Å, with a dipole correction. Its k-mesh is 2×2 shifted for structures and 3×3 for energies, which are extrapolated from a Gaussian smearing of 0.2 eV. Each energy had a search for lower electronic states. rev-vdW-DF2's also tested for a magnet, and the other methods have spin only where it found one. Wavenumbers are with the slab held still, so by the reduced mass the stretch of a bond to one of its atoms is too low, by up to about half where that atom is much the lighter. Reactants and products are each at their lowest found, and apart, from runs that aren't among those timed here. For a metal complex that any cycle doses, a whole silane, H2, O2, O3 and N2O, that is only among the forms in which it lands from the gas. Free molecules and solids were relaxed in rev-vdW-DF2 too, in cells and meshes of their own, and each method has one cutoff for them and the slab. Atoms count as bonded within 1.22 times the sum of their covalent radii plus 0.1 Å, and hollows of different stacking aren't told apart.", "search": "The learned potential PET-MAD began 36 scans and 80 guesses with the bonds half made, and refined the lowest, which it also tried at 24 other places. Another learned potential climbed from 32 copies of the lowest tops. DFT tried 3 of the lowest paths, and a lower one may exist. Moves between sites and conformers are taken to be faster than the step. One calculator jumped between all these structures, which is the likely cause of any warning on its trajectory's energy.", "known_errors": ["Against 15 barriers of small molecules on Ru, Rh, Ir and NiAl, derived from measurements (three are those of functionals that match molecular beams, one of them RPBE), the mean absolute error was 0.41 eV (46% of the mean size) in rev-vdW-DF2, 0.50 (55%) in r²SCAN+rVV10, 0.35 (39%) in optB88-vdW and 0.16 (18%) in RPBE. On average rev-vdW-DF2 put the 7 from the gas 0.56 eV (77%) too low, the 5 splittings on the surface 0.29 eV (31%) too low and the 3 recombinations 0.28 eV (22%) too high. In rev-vdW-DF2, 29 differences between them of over 0.2 eV (0.87 on average) were 58% off, and 86% had the right sign. So rev-vdW-DF2 missed our pass mark (0.2 eV and 25%, with differences under 50% off and 85% right in sign). RPBE met it. Trends between faces are barely tested. No measured case had a halogen, a precursor or a large ligand, or was on Mo or a silicide.", "A random 162 steps were searched again on PET-MAD alone, about three times as hard and from another seed. In rev-vdW-DF2 its top was over 0.1 eV lower (about 14% of a typical barrier) in 24, and that much higher in 11. Only 10 of the lower ones were converged saddles that lead to the products, and those were at most 0.5 eV lower.", "As a test of the program alone, VASP made r²SCAN+rVV10 single points on the same structures for 1099 steps of smaller fragments without spin. Its barriers differed from our DFT code's by a mean 0.004 eV (0.6% of their mean size), and by at most 0.03."], "outcome": "The top is a saddle that was converged on DFT's forces, with a negative curvature along its mode. DFT relaxations from its two sides gave the structures before and after it. Those could stop at 0.05 eV/Å, so either may be a shelf and no true minimum.", "top_above_the_reactants_eV": {"rev-vdW-DF2": 0.86, "r²SCAN+rVV10": 1.07, "optB88-vdW": 0.87, "RPBE": 1.06, "range": "0.21 eV, 22% of their mean size (0.21 eV without RPBE)"}, "top_above_the_free_molecule_eV": {"rev-vdW-DF2": 0.14, "r²SCAN+rVV10": 0.35, "optB88-vdW": 0.02, "RPBE": 1.39, "range": "1.37 eV, 288% of their mean size (0.33 eV without RPBE)", "signs": "too near zero to tell"}, "rates": {"about": "By transition-state theory, at kT/h over the highest in free energy of the top and the two sides, with no tunnelling, diffusion or count of equivalent paths. Where two fragments meet, a constant is per site, and is to be multiplied by both coverages. The adsorbate's atoms vibrate harmonically on a rigid slab, with imaginary modes and those under 50 cm⁻¹ raised to that, which understates the entropy of what is loosely bound.", "°C": [200, 300, 400], "forward": {"rev-vdW-DF2_zero_point_change_to_the_top_eV": -0.04, "rev-vdW-DF2_prefactor_over_the_top_at_300_°C_per_s": "1.1e+13", "log10_rate_constant_per_s": {"rev-vdW-DF2": [4.2, 5.8, 6.9], "r²SCAN+rVV10": [2.0, 3.9, 5.3], "optB88-vdW": [4.1, 5.7, 6.9], "RPBE": [2.1, 4.0, 5.4], "range": [2.2, 1.9, 1.6], "range_without_RPBE": [2.2, 1.9, 1.6]}}, "backward": {"rev-vdW-DF2_zero_point_change_to_the_top_eV": -0.02, "rev-vdW-DF2_prefactor_over_the_top_at_300_°C_per_s": "2.8e+13", "log10_rate_constant_per_s": {"rev-vdW-DF2": [-11.2, -6.9, -3.8], "r²SCAN+rVV10": [-14.7, -9.8, -6.3], "optB88-vdW": [-9.2, -5.2, -2.4], "RPBE": [-4.4, -1.2, 1.0], "range": [10.3, 8.6, 7.3], "range_without_RPBE": [5.5, 4.6, 3.9]}}, "from_the_gas": {"about": "Of an ideal gas that is trapped at every collision, and then either leaves or takes this step, on 15 sites a nm².", "collisions_per_site_and_s_at_10_Pa": [3800.0, 3500.0, 3200.0], "log10_chance_per_collision": {"rev-vdW-DF2": [-6.2, -5.8, -5.4], "r²SCAN+rVV10": [-8.4, -7.6, -7.0], "optB88-vdW": [-5.0, -4.7, -4.5], "RPBE": [-19.5, -16.7, -14.8], "range": [14.5, 12.0, 10.3], "range_without_RPBE": [3.4, 2.9, 2.5]}}}, "in_rev-vdW-DF2": {"apart": {"SiClI3*": "no bond to the slab", "Cl*": "Cl to 1 Mo and 1 Si", "SiI3*": "Si to 1 Mo and 2 Si; I to 1 Si; I to 1 Mo and 1 Si"}, "along_the_path": {"before": {"eV_against_the_top_on_the_structures_mesh": -0.17, "parting_Cl1–Si2_Å": 2.11, "bonded": "Cl to 1 Mo"}, "top": {"eV_against_the_top_on_the_structures_mesh": 0.0, "parting_Cl1–Si2_Å": 2.52, "bonded": "Cl to 1 Mo and 1 Si"}, "after": {"eV_against_the_top_on_the_structures_mesh": -0.72, "parting_Cl1–Si2_Å": 3.37, "bonded": "Cl to 1 Mo and 1 Si; I to 1 Si (×2)"}}, "at_the_top": {"bonds_to_the_slab_Å": {"Cl1–Si(s)": [2.45], "Cl1–Mo(s)": [2.65]}, "own_bonds_Å": {"Cl1–Si2": 2.52, "Si2–I3": 2.59, "Si2–I4": 2.5, "Si2–I5": 2.52}, "bader_charge_e": -0.5, "bader_charges_e": {"Cl1": -0.63, "Si2": 1.07, "I3": -0.26, "I4": -0.35, "I5": -0.34}, "work_function_eV": {"clean": 5.07, "with_it": 4.84}, "d_band_centre_of_the_bonded_atoms_when_clean_eV": -0.1, "largest_move_of_a_slab_atom_Å": 0.94, "wavenumbers_cm-1": "29i 12 18 25 27 35 37 55 63 88 107 160 230 321 353", "structure_Å": "Cl1 0.00 0.00 1.18; Si2 -0.05 -1.46 3.22; I3 0.89 -3.74 2.45; I4 1.25 -0.34 5.04; I5 -2.52 -1.59 3.71; Mo(s) 0.87 0.77 -1.21; Si(s) -2.10 -0.83 0.24"}}, "notes": ["SiClI3* is taken as it lands from the gas, with no full bond from its Si to the slab. A form with one may be much lower, and may be the one in which it lands on another face.", "In RPBE the reactant lies above the free molecule at this structure, so that method's rates here mean little."], "notes_on_the_results": {"doubts": ["SiI3* moves an atom of the slab by 0.9 Å, so it doesn't simply lie on the face as that was cut.", "The top moves an atom of the slab by 0.94 Å, so it doesn't simply lie on the face as that was cut."]}, "run_times": ["a search for a fragment's poses with the learned potential PET-MAD (65 atoms): 462 s on 16 vCPUs (Intel Xeon).", "a search for a step's saddles with the learned potential PET-MAD (65 atoms): 2,696 s on 16 vCPUs (AMD EPYC).", "rev-vdW-DF2 search for a saddle and its ends in our DFT code, with the learned potential PET-MAD choosing the steps, 2 runs (65 atoms): 699 to 1,517 s each on 16 vCPUs (Intel Xeon).", "rev-vdW-DF2 relaxation of a slab in our DFT code (60 atoms): 35 s on 16 vCPUs (Intel Xeon).", "rev-vdW-DF2 single point on a slab in our DFT code, with a search for lower electronic states, 3 runs (60 to 65 atoms): 21 to 338 s each on 16 vCPUs (AMD EPYC, Intel Xeon).", "r²SCAN+rVV10 single point on a slab in our DFT code, with a search for lower electronic states, 2 runs (60 to 65 atoms): 94 to 110 s each on 16 vCPUs (Intel Xeon).", "optB88-vdW single point on a slab in our DFT code, with a search for lower electronic states, 2 runs (60 to 65 atoms): 38 to 93 s each on 16 vCPUs (Intel Xeon).", "RPBE single point on a slab in our DFT code, with a search for lower electronic states, 2 runs (60 to 65 atoms): 29 to 33 s each on 16 vCPUs (Intel Xeon).", "searches for saddles and their ends with a learned potential, and not DFT (65 atoms): 19 s on one shared H100.", "rev-vdW-DF2 force constants of an adsorbate by finite differences in our DFT code (65 atoms): 433 s on 16 vCPUs (Intel Xeon)."]}